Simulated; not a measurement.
{"formula": "NaNH2", "space_group": "Fddd", "property": "surface energy and band edges", "of": {"face": "(1 1 1)", "termination": "H, with H at 0.37 Å and N at 0.61 Å beneath it as cut"}, "method": {"name": "r²SCAN on a slab, with HSE06 for the band edges that are marked so", "program": "dft", "known_error": "In our tests on ten faces, ionisation energies were on average 0.4 eV off in HSE06 and 0.8 in r²SCAN, and up to 1.1 and 1.7 too low (MgO), and seven faces' affinities 0.3 and 0.4 eV off on average, and up to 0.9 and 1.2; the surface energy is untested."}, "notes": ["The cut parts a slightly buckled plane of atoms, and a face that ends in the whole plane can have very different values.", "The cut breaks 5.7 Na–N (2.49 Å) bonds per nm², for the two new faces together.", "The slab is bare and stoichiometric. A learned potential (PET-OMat) chose its cut and starting positions, from which r²SCAN relaxed it, with its middle held. A reconstruction may have been missed.", "The remaining notes are on the crystal's structure and ground state.", "The gap in r²SCAN is typically 20 to 30% too narrow, by our tests."], "structure": {"origin_choice": 2, "cell": {"a": 7.843, "b": 9.01, "c": 10.192}, "sites": [["Na", "16g", 0.125, 0.125, 0.272], ["N", "16e", 0.366, 0.125, 0.125], ["H", "32h", 0.051, 0.3399, 0.804]], "relaxed_in": "r²SCAN", "starting_structure": "a measured one, of the deuterated compound, from the Crystallography Open Database", "slab": {"atoms": 64, "thickness_A": 20.5, "surface_cell": {"a": 5.97, "b": 6.43, "gamma": 113.6}}}, "values": {"surface_energy_J_per_m2": 0.2, "ionisation_energy_eV": 4.4, "electron_affinity_eV": 2.0, "ionisation_energy_hse06_eV": 5.03, "electron_affinity_hse06_eV": 1.71, "gap_at_face_eV": 2.4, "tensile_surface_stress_averaged_over_directions_N_per_m": 0.1, "outer_atoms_move_out_from_slab_middle_A": {"H": 0.05}}, "ground_state": {"method": "r²SCAN", "program": "dft", "energy_above_hull_meV_per_atom": 0, "magnetic_order": "none"}, "run_times": {"this_property": ["The learned potential PET-OMat, first guess at the structure, which DFT may not use (16 atoms): 11 s on 4 vCPUs (AMD EPYC).", "The learned potential PET-OMat, screening and relaxations of candidate slabs, 3 runs (at most 128 atoms): from 2.9 min (1 face) to 14 min (12 faces) on 16 vCPUs (AMD EPYC), summing to 22 min.", "r²SCAN relaxation in a fixed cell, 6 runs (cell with vacuum): from 9 s (48 atoms, 9 k-points, 6 steps) to 21 s (96 atoms, 6 k-points, 4 steps) on 16 vCPUs (AMD EPYC), summing to 1.7 min.", "r²SCAN single point, 8 runs (cell with vacuum): from 6 s (48 atoms, 9 k-points) to 19 s (96 atoms, 12 k-points) on 16 vCPUs (AMD EPYC), summing to 96 s.", "r²SCAN single point, 4 runs: from 7 s (16 atoms, 80 k-points) to 25 s (64 atoms, 4 k-points, cell with vacuum) on 4 vCPUs (AMD EPYC), summing to 49 s.", "r²SCAN single point with band energies, 3 runs (cell with vacuum): from 26 s (64 atoms, 16 k-points, bands at 29 k-points) to 41 s (96 atoms, 12 k-points, bands at 14 k-points) on 16 vCPUs (AMD EPYC), summing to 98 s.", "r²SCAN single point with band energies, 2 runs (16 atoms, bands at 1 k-point): 5 s (45 k-points) and 6 s (4×4×4 k-mesh) on 4 vCPUs (AMD EPYC).", "HSE06 single point with band energies (16 atoms, 4×4×4 k-mesh, bands at 1 k-point): 8 s on 16 vCPUs (AMD EPYC).", "HSE06 single point, 3 runs (cell with vacuum): from 22 s (48 atoms, 9 k-points) to 29 s (48 atoms, 6 k-points) on 16 vCPUs (AMD EPYC), summing to 79 s.", "Together these used 7.6 vCPU-hours.", "These runs were for 3 cuts of its faces together."]}}